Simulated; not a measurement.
{"formula": "HoCoGa5", "space_group": "P4/mmm", "property": "orbital make-up of the electronic states", "method": {"name": "r²SCAN, with Löwdin's projections of the states", "program": "our DFT code", "known_error": "In our tests on 61 crystals, our DFT code and VASP agreed within 0.05 eV on a centre and 1 point on a share nine times in ten, but another choice of orbitals often changes a share by 10 to 60% of itself, and typically moves a centre by 0.1 eV, or by 0.3 for an early metal's d and 0.7 for a metal's p."}, "notes": ["Our DFT code projects the states on free atoms' orbitals, made orthogonal by Löwdin's method, and our own script averages over energy, so counts and shares are approximate.", "A shell's centre is the mean energy of the middle 80% of its filled states, over all its element's atoms, and its marks are the means around their 10% and 90% points. Its count includes its share of the bonds, so a formally empty shell has one too.", "Energies are from the Fermi level, and states are counted down to −12 eV, or −17 for Ho 5d, Ga 4s and Ga 4p. A shell may have gaps between its marks, so its centre is a mean and needn't be a level. Weight in a distant band can pull a mark far out, and the centre too.", "Densities of states are of both spins, and are converged to about 5%, except beside narrow peaks and in dips. Those at the Fermi level are averaged over about 0.1 eV, so beside a steep edge they take in its tail.", "The rest of the states lies in shells that aren't named, such as most elements' outer s, or in no orbital, as between the atoms. Most metals' empty p shells aren't projected on, so their neighbours' counts and shares take in part of that weight.", "The d shell of Ho is wide enough to take in part of the neighbours' states, so its weight in the filled states and at the Fermi level can be too high.", "The remaining notes are on the crystal's structure and ground state.", "Ho is calculated as trivalent, with its 4f electrons held in the core, so their moment and levels are left out. Its PAW file is pslibrary's, regenerated with an added f projector that was set by agreement with VASP."], "values": {"filled_shells": {"Ho 5d": {"electrons_per_atom": 2.6, "centre_eV": -3.08, "lower_mark_eV": -7.2, "upper_mark_eV": -0.7}, "Co 3d": {"electrons_per_atom": 8.0, "centre_eV": -1.84, "lower_mark_eV": -3.4, "upper_mark_eV": -0.8}, "Ga 4s": {"electrons_per_atom": 1.1, "centre_eV": -6.65, "lower_mark_eV": -9.9, "upper_mark_eV": -3.0}, "Ga 4p": {"electrons_per_atom": 2.0, "centre_eV": -3.75, "lower_mark_eV": -8.5, "upper_mark_eV": -1.0}}, "states_at_the_fermi_level_per_eV_per_atom": 0.25, "mean_states_per_eV_per_atom_in_ranges_from_the_fermi_level": {"−1.5 to 0 eV": 0.57, "−0.3 to 0 eV": 0.27, "0 to 0.3 eV": 0.24, "0 to 1.5 eV": 0.37}, "shares_at_the_fermi_level_percent": {"Ga 4p": 45, "Co 3d": 28, "Ho 5d": 16, "Ga 4s": 9, "the rest": 3}, "states_at_the_fermi_level_per_eV_per_atom_of_its_element": {"Ho 5d": 0.28, "Co 3d": 0.5, "Ga 4s": 0.03, "Ga 4p": 0.16}}, "structure": {"cell": {"a": 4.171, "c": 6.736}, "sites": [["Ho", "1a", 0, 0, 0], ["Co", "1b", 0, 0, 0.5], ["Ga", "1c", 0.5, 0.5, 0], ["Ga", "4i", 0, 0.5, 0.311]], "relaxed_in": "r²SCAN", "starting_structure": "a calculated one from the Materials Project"}, "ground_state": {"method": "r²SCAN", "program": "our DFT code", "energy_above_hull_meV_per_atom": 0, "magnetic_order_without_4f_moments": "none"}, "notes_on_the_results": {"notes": ["Within 1.5 eV of the Fermi level the density of states, per eV and atom and averaged over about 0.1 eV, is highest (1.30) at −1.35 eV. It stays above half of that from −1.68 to −1.12 eV, which reaches beyond those 1.5 eV. Within 1.5 eV of the Fermi level it is lowest (0.23) at +0.15 eV."]}, "run_times": {"this_property": ["Our DFT code, r²SCAN single point with density of states (7 atoms, 486 k-points, 2,560-point k-mesh for the density of states): 45 s on 4 vCPUs (AMD EPYC)."]}}